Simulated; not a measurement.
{"formula": "LaY2In2", "space_group": "P4/mbm", "property": "Bader charges", "method": {"name": "r²SCAN, with Bader's analysis of the density", "program": "our DFT code", "known_error": "In our tests on over 100 crystals, our DFT code's and VASP's mean charges of an element differed by 0.01 e in the median, and by about 0.3 e at most, in perchlorates, where our DFT code's match a calculation with all the electrons."}, "notes": ["A Bader charge is not an oxidation state: in a salt it's usually smaller, and in an alloy it also counts how the atoms share the space.", "Our own script averages the atoms' charges, and gives any maximum of the density on a bond between two like atoms of a non-metal or metalloid to those atoms.", "Electrons between the atoms, as in an electride, count as an atom's unless the density has a maximum there.", "The remaining notes are on the crystal's structure and ground state.", "r²SCAN can give a metal moments that are too large, or that the real one lacks, and can choose the wrong order."], "caution": "The crystal's structure or ground state is in some doubt; see the notes after the results.", "values": {"mean_charges_e": {"La": 0.67, "Y": 1.34, "In": -1.68}, "mean_basin_volumes_Å3": {"La": 32.5, "Y": 20.4, "In": 38.1}}, "structure": {"cell": {"a": 8.876, "c": 3.795}, "sites": [["La", "2a", 0, 0, 0], ["Y", "4h", 0.1749, 0.6749, 0.5], ["In", "4g", 0.3775, 0.8775, 0]], "relaxed_in": "r²SCAN", "starting_structure": "a calculated one from the Alexandria database"}, "ground_state": {"method": "r²SCAN", "program": "our DFT code", "energy_above_hull_meV_per_atom": 90, "magnetic_order": "antiferromagnetic", "kind_of_order_is_decided_in_this_method": false}, "notes_on_the_results": {"notes": ["The remaining notes are on the crystal's structure and ground state.", "The magnetic order is undecided, since the lowest states are too close to rank with confidence."]}, "run_times": {"this_property": ["Our DFT code, r²SCAN single point with Bader charges, 2 runs (10 atoms, 288 k-points, spin-polarised): 47 to 52 s each on 16 vCPUs (AMD EPYC)."]}}